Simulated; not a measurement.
{"formula": "Sc2ZrAlO", "space_group": "P4/mmm", "property": "plasma frequency and Fermi velocity", "method": {"name": "r²SCAN", "program": "The DFT code and BoltzTraP2 26.3.1", "known_error": "In our tests on 28 metals, its plasma frequencies missed the measured ones by 13% in the median and were mostly too high, most of all in the magnets Fe and FeSn, at 1.7 and 2.6 times the measured."}, "notes": ["BoltzTraP2 interpolated the bands from 224 irreducible k-points. The sums over the Fermi surface are at 300 K, without spin–orbit coupling. The plasma frequency is Drude's, unscreened. All electrons are taken to have one mean free path λ, which isn't calculated. Correlations that make electrons heavier are left out."], "structure": {"cell": {"a": 4.291, "c": 4.588}, "sites": [["Sc", "2e", 0, 0.5, 0.5], ["Zr", "1a", 0, 0, 0], ["Al", "1c", 0.5, 0.5, 0], ["O", "1b", 0, 0, 0.5]], "relaxed_in": "r²SCAN", "starting_structure": "a calculated one from the Alexandria database"}, "values": {"plasma_frequency_eV": 3.79, "rms_fermi_velocity_1e5_m_per_s": 4.01, "resistivity_times_mean_free_path_1e-16_ohm_m2": 14.2}, "ground_state": {"method": "r²SCAN", "program": "dft", "energy_above_hull_meV_per_atom": 66, "magnetic_order": "none"}, "notes_on_the_results": {"notes": ["On their own k-mesh, these sums have 0.58 states per eV and atom at the Fermi level.", "The resistivity times λ is 13.4 × 10⁻¹⁶ Ω m² in the ab plane and 15.9 along c, with a harmonic mean of 14.2."]}, "run_times": {"this_property": ["r²SCAN single point with band energies, 3 runs (5 atoms, 500 k-points): from 9 s (bands at 100 k-points) to 12 s (bands at 320 k-points) on 4 vCPUs (AMD EPYC), summing to 33 s.", "BoltzTraP2, band interpolation and Boltzmann transport, 2 runs (5 atoms, 3 bands): 3 s (100 irreducible k-points) and 3 s (224 irreducible k-points) on 4 vCPUs (Intel Xeon).", "Together these used 2.6 vCPU-minutes."]}}